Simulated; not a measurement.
{"formula": "ZnWN2", "space_group": "P6_3/mmc", "property": "dielectric response", "method": {"name": "r²SCAN perturbation theory, at 0 K", "program": "dft", "known_error": "In our tests against measurements, in r²SCAN, electronic permittivities over 5, in transition metals' compounds, were typically 16% too high (12 crystals), and static ones from 20 to 40 were 16% off (20, mostly measured at room temperature)."}, "notes": ["In our tests on crystals that have gaps under 1.5 eV and no Pb or Bi, the electronic permittivity was up to 40% off.", "The indices and the reflectance, at normal incidence, hold well below the gap and above the vibrations, and the polarisability is by Clausius and Mossotti's relation. A single permittivity is a mean over directions, and the single index and the reflectance follow from the mean electronic permittivity. The principal indices are listed lowest first, and the birefringence is their spread.", "Tensors have x along a and y in the plane of a and b, and a Born tensor is that of the atom at its site's listed position, with a row for each direction of the field.", "The listed frequencies are harmonic, at Γ and transverse, with each degenerate set given once. Stability away from Γ wasn't calculated.", "The values leave out spin–orbit coupling."], "caution": "Some of these results are doubtful; see the notes after them.", "structure": {"cell": {"a": 2.904, "c": 10.768}, "sites": [["Zn", "2a", 0, 0, 0], ["W", "2c", "1/3", "2/3", 0.25], ["N", "4f", "1/3", "2/3", 0.6294]], "relaxed_in": "r²SCAN", "starting_structure": "a calculated one from the Open Quantum Materials Database"}, "values": {"static_permittivity": 29.9, "electronic_permittivity": 11.9, "ionic_permittivity": 17.9, "refractive_index": 3.46, "principal_refractive_indices": [2.944, 3.686, 3.686], "birefringence": 0.741, "reflectance_below_the_gap": 0.304, "electronic_polarisability_Å3_per_formula_unit": 7.37, "static_permittivity_tensor": [[36.0, 0, 0], [0, 36.0, 0], [0, 0, 17.5]], "electronic_permittivity_tensor": [[13.6, 0, 0], [0, 13.6, 0], [0, 0, 8.67]], "born_charges_e": [{"site": "Zn", "mean": 2.91, "tensor": [[2.54, 0, 0], [0, 2.54, 0], [0, 0, 3.63]]}, {"site": "W", "mean": 1.56, "tensor": [[1.83, 0, 0], [0, 1.83, 0], [0, 0, 1.02]]}, {"site": "N", "mean": -2.23, "tensor": [[-2.18, 0, 0], [0, -2.18, 0], [0, 0, -2.33]]}], "infrared_active_frequencies_cm-1": [88, 227, 509, 638], "permittivity_that_each_adds": [12.8, 2.23, 2.19, 0.72], "other_optical_frequencies_cm-1": [53, 76, 151, 248, 486, 489, 498, 733, 733, 745], "highest_polar_longitudinal_frequency_cm-1": 720}, "ground_state": {"method": "r²SCAN", "program": "dft", "energy_above_hull_meV_per_atom": 35, "magnetic_order": "none"}, "notes_on_the_results": {"notes": ["The k-mesh may be coarse for the vibrations. It wasn't refined further, since a small error in their forces would change the static permittivity by under 4%.", "Of the 17.9 that the ions add to the mean permittivity, 12.8 comes from the vibration at 88 cm⁻¹ (kinetic energy 76% Zn and 21% W), 2.23 from that at 227 cm⁻¹ (76% Zn and 20% W) and 2.19 from that at 509 cm⁻¹ (87% N and 13% W). The polar vibrations' mean frequency, weighted by what each adds and taken over inverse squares, is 102 cm⁻¹.", "The lowest optical vibration's kinetic energy is 87% W and 13% N, and the highest one's 100% N.", "The structure's symmetry forbids piezoelectricity.", "The remaining notes are on the crystal's structure and ground state.", "Another structure of this formula, one built by analogy with a form of ZnMoN₂, in space group P6_3mc, lies 24 meV per atom below the crystal.", "In r²SCAN, a gap as narrow as this crystal's is often half the real one, or less."]}, "run_times": {"this_property": ["r²SCAN DFPT Γ-point phonons, permittivity and Born charges with their ground state (8 atoms, 243 k-points, further k-points of its own for the field's response): 15 s on 16 vCPUs (AMD EPYC)."]}}